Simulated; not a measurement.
{"film": "Ru", "face": "Ru(10-11)", "precursor": "Ru(C2H5)Cp(CO)2", "co_reactants": ["CH3OH"], "abbreviations": {"CpH": "cyclopentadiene, C5H6", "Cp": "cyclopentadienyl, C5H5"}, "about": "A calculated cycle of thermal atomic layer deposition (ALD), in growth on one face of the film itself, so it says nothing of nucleation on another material. Its values are calculated, and use a measurement only where they say so. The precursor and the process may never have been tried, and volatility wasn't calculated. * marks an adsorbed species, (g) a gas and (s) a solid. Formulas show which atoms are joined, and no multiple bonds.", "caveat": "In rev-vdW-DF2's tests of this slab with Cl, CO and an adatom, a finer k-mesh than the energies' moved an energy of adsorption by up to 0.02 eV (1.0%), a wider cell (where the site was the same) by 0.008 eV (0.4%), and more held layers by 0.09 eV (4.8%), where the percentages are of those energies' mean size.", "series": ["Thermal ALD on Ru(10-11) with CH3OH, in which the metal's precursor changes", "Thermal ALD on Ru(10-11) from Ru(C2H5)Cp(CO)2, in which the co-reactant changes", "Thermal ALD from Ru(C2H5)Cp(CO)2 and CH3OH, in which the film or its face changes"], "conditions": "Ru(C2H5)Cp(CO)2 at 10 Pa for 2 s, then CH3OH at 100 Pa for 10 s, each followed by 5 s in vacuum.", "method": {"slab": "The slab was cut from the crystal at rev-vdW-DF2's lattice (a = 2.711, c = 4.276 Å), and is 6.5 Å thick, with its lowest 50% of atoms held. In rev-vdW-DF2 its surface energy is 10% above that of the lowest face that was tried, (0001).", "dft": "Plane-wave PAW DFT in our DFT code. Each adsorbed fragment and each step was calculated alone on a slab about 11 to 14 Å wide. Learned potentials proposed poses and paths, and rev-vdW-DF2 gave the structures and the adsorbates' harmonic vibrations. r²SCAN+rVV10, optB88-vdW and RPBE are single points on those. optB88-vdW is close kin to rev-vdW-DF2, so their agreement shows little. RPBE has no dispersion, and can leave a molecule unbound on those structures, which acts as a false barrier to its landing, so its kinetics means little for bulky precursors.", "network": "The steps were listed by rule: the loss of each ligand, the scissions of small fragments, chosen transfers of H and of ligands, and the ways to volatile products. A step outside that list may be faster. A metal complex or silane that any of our cycles doses is taken only in the pose in which it lands, even where a step makes it on the face. Some have a form that is lower by 0.2 to about 2 eV, so such a step can be far too slow. A larger ligand breaks down only by the one or two routes that a rough search with the learned potential PET-MAD found easiest, and takes H in one order. That choice matters: for one Ru precursor, adding other cycles' carbon fragments cut the growth 7 to 600 times, and the precursor's own deposition thousands of times.", "rates": "Harmonic transition-state theory, on the adsorbates' own modes less a saddle's lowest, with those under 50 cm⁻¹ raised to that, and ideal gases with their full entropy. There's no tunnelling, and equivalent paths count once. Diffusion and a molecule's landing in its adsorbed state are assumed to have no barrier. An atom joins or leaves a solid, with no barrier, as a bare adatom. On a flat face a lone one usually lies well above the solid, so the last ligand may leave more easily at a real step or island. A metal atom can also do so with one of the face's O, as at a kink, and in a further run with one halogen. Either can give etching, which may or may not be real. Where DFT's layers of a compound film's own elements, or of Al or Zn, gather into islands, atoms also pass straight between those and the solids, which can speed etching as well as growth, though a step's values are a lone adatom's. Other atoms first have to leave theirs.", "simulation": "Our own mean-field rate equations, with 15 sites a nm² and nothing fitted to measurements, ran from the clean face for up to 100 cycles. Residues can go on building up for thousands, so even a growth that isn't marked as still changing may later fall, or stop. By-products never return, one with a metal, Si or B but no C or H leaves no faster than its vapour pressure in that functional allows (where it isn't also a reactant, and the calculated solids and 100 Pa of O2 can make it up; RPBE's is often many powers of ten above the others', and can give false etching), and the face keeps its structure. In a cycle, residues stay on top and block the face, and a solid that their chemical potentials favour is only noted. The precursor was also run by itself, on the steps that all its cycles on this face share, and once more with its metal's carbides, nitrides, oxides and phosphides free to grow and one atomic layer of the film within reach. Any carbon of its own can also become graphite, with no barrier, in a third such run, and in no other. In those three its own O, and its N except on a nitride, are crowded as its other fragments are. No other solid has a surface of its own, so the model can miss the growth of an oxide that ends a real window. The cycles ended sooner only where they repeated exactly, or were very slow to integrate. Any others are marked as still changing if their deposit varied by over 5% plus 0.005 atoms a nm² in the last 30, unless they swing. A swing's mean can depend on the time steps. Bare foreign adatoms that are under 1e-20 a site name no solid, unless the face also holds islands of them, or bare carbon chains.", "crowding": "A fragment's binding weakens as in DFT's layers of it, or of one with the same two or more atoms other than H, and steeply beyond the densest, which a small cell can make too sharp for a large ligand. Any other, and NH3, is raised by the layer's spreading pressure times its van der Waals footprint, and if it's volatile by at most its binding. Any attraction in DFT's layers is left out, unless single atoms gather into islands. A gas with a calculated vapour pressure counts as volatile above 1e-4 Pa, a sharp switch that can itself start or stop the growth. Only this cycle's own layers lend their curves, so another cycle on this face may crowd the same fragment differently. A molecule that may lie on top of the layer takes almost no room, so one that evaporates slowly can pile up past a layer. A metal complex's saddle is raised as its reactants are, and any other by the mean of its two sides. There are no hydrogen bonds between unlike species, so NH3 and H2O are hindered too much. In 5678 of our rev-vdW-DF2 calculations of a fragment or a saddle in a layer of another, made after this rule was chosen, the mean rise was 0.52 eV, and 0.80 eV by this rule, whose mean error was 0.50 eV (77% of the rises' mean size). 40% of those layers were of O, CO, Cl or F, and 75% on pure metals. A full layer can jam, since a step's products need their whole size in it, which can give a false lack of growth. Growth can be very sensitive to those sizes: making one residue 7% smaller cut one cycle's a hundredfold, and giving fragments that differ only in H their own sizes, in place of one, moved some onsets by over 200 K, in several functionals alike. The model also assumes that H crowds only H, that bare metal atoms crowd only each other, that a co-reactant's own O, N, halogen, Si, B, Al or Zn species crowd only each other (but for O beside a halide or oxide precursor), and that all the rest crowd each other. In DFT's layers those groups do crowd each other. The assumption stands in for a real layer's defects and for reactions on top of it, so the groups' amounts can add up to more than a real face holds. One further run has a single group. Where a layer was calculated in two cells, and its lone fragment binds more strongly in the wider one than in the narrower, that gain is left out, as is any smaller repulsion."}, "checks_against_measurements": ["This model missed our pass mark against published processes (70% of each outcome right, and temperatures within 50 K, better than guessing their median and 75% in order). So did an earlier version, whose cases guided its changes. It ran at its own doses, on flat faces, and is fitted to no case, but wasn't built blind to any. Growth counted, self-limited or not, at any temperature that the paper tried, unless one foreign solid stayed favoured. The figures are rev-vdW-DF2's. Its new cases are too few for a pass. Of 6 processes that grew the metal, it grew it in 3, but all of those are just old cases with one more dose. In 6 that grew an oxide or a nitride, it grew no metal, but nothing else either. For 7 precursors, its temperatures of decomposition were a mean 219 K from the published ones (42% of the absolute temperature; +162 K with its sign), or 120 K (23%; +40 K) if their carbon can become graphite, against 85 K for guessing their median. Many of the published ones are only upper bounds, and one is disputed. On the old cases, which are no test of the changes, it grew the metal in 19 of the 24 that did (RPBE in 4, and rev-vdW-DF2 in 2 if every adsorbate crowds every other), and wrongly in 3 of the 11 that didn't. It was off by 78 K (16%; +58 K) in 18 lowest reported temperatures of growth, against 47 K for guessing, and by 267 K (50%; +255 K) in 8 of decomposition, or 126 K (24%; +37 K) with graphite, against 86 K. Temperatures outside 50 to 650 °C count as those ends, and without graphite 9 of the 15 precursors didn't decompose below 650 °C. Most of the processes that grew the metal burn the ligands of Ru, Rh or Ir, and none confirms the model's growth from a chloride, or of a silicide or an aluminide.", "The model also missed our pass mark on published processes for Co, Cu, Ni, Pt, W and four nitrides, with no silicide or aluminide among them. They were listed beforehand, but the model was then changed after runs on closely related cycles, and a few weren't calculated. In rev-vdW-DF2 it grew the metal in 13 of 15 that did (7 if every adsorbate crowds every other, and 4 in RPBE), though two of those were only a Cu precursor's own decomposition. The count stayed at 13 until more of nitrogen's steps were added, which made it 14, but that came after these results had been seen, so the gain is no test. It grew the metal in just 2 of 12 more that had been set aside as poorer tests. It grew a conducting nitride in 2 of 10 that did, and only from 450 °C. Of 28 that gave an oxide, another nitride or nothing, it wrongly grew the conductor in 11 (4 with that crowding), and nothing in 14. With O₂ or O₃ as the only co-reactant, all 12 processes of Co, Cu, Ni and W really gave oxides, but it gave the metal in 7. It was off by a mean 122 K (23% of the absolute temperature; +89 K with its sign) in 11 lowest reported temperatures of growth, most of all on the nitrides, against 79 K for guessing their median. In 11 temperatures of decomposition, many only bounds and none on Cu or Ni, it was off by 264 K (51%; +264 K), or 135 K (26%; +84 K) with graphite, against 66 K. Those figures count as 650 °C the 2 that didn't grow below that, and the 7 that didn't decompose (1 with graphite).", "Against the tabulated enthalpies of 26 whole reactions of 12 precursors (halides, carbonyls and RuO₄), for each molecule of precursor, the mean absolute error was 1.57 eV (47% of the mean size) in rev-vdW-DF2, 1.59 (47%) in r²SCAN+rVV10, 1.94 (57%) in optB88-vdW and 1.76 (52%) in RPBE. Every one was too far uphill in every method, so the methods' spread doesn't show this error. VASP repeated three of them in all but RPBE, and was a further 0.05 to 0.36 eV uphill (2% to 13% of the error). In rev-vdW-DF2, 93 differences between them of over 0.3 eV (5.1 on average) were 15% off, and 95% had the right sign. So rev-vdW-DF2 missed our pass mark (0.5 eV and 15%). For 3 that burn two precursors' ligands, the mean absolute error was 5.53 eV (8.9% of the mean size) in rev-vdW-DF2, 4.46 (7.1%) in r²SCAN+rVV10, 5.67 (9.1%) in optB88-vdW and 4.88 (7.8%) in RPBE. So rev-vdW-DF2 missed our pass mark (the same).", "Against 15 barriers of small molecules on Ru, Rh, Ir and NiAl, derived from measurements (three are those of functionals that match molecular beams, one of them RPBE), the mean absolute error was 0.41 eV (46% of the mean size) in rev-vdW-DF2, 0.50 (55%) in r²SCAN+rVV10, 0.35 (39%) in optB88-vdW and 0.16 (18%) in RPBE. On average rev-vdW-DF2 put the 7 from the gas 0.56 eV (77%) too low, the 5 splittings on the surface 0.29 eV (31%) too low and the 3 recombinations 0.28 eV (22%) too high. In rev-vdW-DF2, 29 differences between them of over 0.2 eV (0.87 on average) were 58% off, and 86% had the right sign. So rev-vdW-DF2 missed our pass mark (0.2 eV and 25%, with differences under 50% off and 85% right in sign). RPBE met it. Trends between faces are barely tested. No measured case had a halogen, a precursor or a large ligand, or was on Mo or a silicide.", "Against 9 binding energies of H, O and small molecules on Ru, Rh and Ir, derived from measurements, the mean absolute error was 0.33 eV (29% of the mean size) in rev-vdW-DF2, 0.49 (43%) in r²SCAN+rVV10, 0.33 (29%) in optB88-vdW and 0.29 (25%) in RPBE. In rev-vdW-DF2, all of them were too strong. RPBE's error is mostly that of NH₃ and two alkanes, which it binds too weakly or not at all. In rev-vdW-DF2, 7 differences between them of over 0.2 eV (0.61 on average) were 25% off, and 100% had the right sign. So rev-vdW-DF2 missed our pass mark (0.2 eV and 25%, with differences under 50% off and 85% right in sign). Trends between faces are barely tested. No measured case had a halogen, a precursor or a large ligand, or was on Mo or a compound."], "this_network": {"fragments": 78, "steps": {"with a saddle": 116, "with no saddle on their lowest proposed path": 1, "with an estimated top": 3}, "layers": 13}, "how_steps_are_given": "Each functional's list is the reaction energy and the barrier (electronic, in eV), and log10 of the rate constant per second at 200, 300 and 400 °C. All are for the bare face, and count from reactants that lie apart, so crowding changes them. A rate is the constant times each reactant's coverage, and a landing's is for one site at its dose's pressure. The bonds and the prefactor are rev-vdW-DF2's, and the prefactor goes with the electronic barrier at 300 °C. The lists of fastest steps rank only scissions, chosen transfers and desorption, and not additions or most other reverse steps, which may be faster.", "cycle": {"simulation": "rev-vdW-DF2's at 400 °C", "outcome": "no growth of Ru, with solid C favoured", "route": "A closed route for one unit of film, which doesn't run at any useful rate. It's pieced together from the commonest steps in any of that simulation's cycles, with a preference for taking up a co-reactant and for ordinary by-products.", "net": {"reaction": "Ru(C2H5)Cp(CO)2(g) + 2 CH3OH(g) → Ru(s) + 7/2 C2H4(g) + 2 HCHO(g) + 2 CO(g)", "electronic energy, and free energy at 200, 300 and 400 °C with each gas at 1 bar, in eV": {"rev-vdW-DF2": [4.87, 1.08, 0.39, -0.28], "r²SCAN+rVV10": [5.42, 1.63, 0.94, 0.26], "optB88-vdW": [4.64, 0.85, 0.16, -0.51], "RPBE": [3.98, 0.19, -0.5, -1.17]}, "agreement": "The functionals disagree on the sign at 300 °C, where they differ by up to 1.44 eV, or 289% of its mean size.", "by_other_methods": {"about": "Enthalpy at 298 K, partly from measurement. The gases and the solid's free atoms are in each method, in Gaussians, with rev-vdW-DF2's vibrations. The atoms condense by their elements' measured enthalpies of sublimation (CRC Handbook, 2000), and a compound forms from its elements in rev-vdW-DF2. It has no spin–orbit coupling, whose lowering of a heavy atom would put deposition further downhill. No rate or simulation uses it. Against the tabulated enthalpies of 12 reductions of gaseous halides and oxides by H₂, the mean absolute error was 0.46 eV (20% of the mean size) in ωB97M-V, 0.55 (23%) in ωB97M(2) and 0.35 (15%) in CCSD(T). So ωB97M-V missed our pass mark (0.5 eV and 15%). On the 26 reactions by which the slabs' methods were checked, the mean absolute error was 0.72 eV (21% of the mean size) in ωB97M-V, 0.85 (25%) in ωB97M(2) and 0.32 (9.4%) in CCSD(T). On the 3 that burn ligands, the mean absolute error was 1.68 eV (2.7% of the mean size) in ωB97M-V, 1.68 (2.7%) in ωB97M(2) and 0.32 (2.1%) in CCSD(T) (on the 1 that gave a value). No scored case had Rh or Ir.", "enthalpy_at_25_°C_eV": {"CCSD(T)": 3.76, "ωB97M-V": 3.4, "ωB97M(2)": 4.27}}}, "doses": [{"dose": "Ru(C2H5)Cp(CO)2", "sum": "Ru(C2H5)Cp(CO)2(g) + 2 CCHCHC* → Ru(s) + 7/2 C2H4(g) + 2 CO(g) + 4 C2*", "steps": [{"step": "Ru(C2H5)Cp(CO)2(g) → Ru(C2H5)Cp(CO)2*", "rev-vdW-DF2": [-3.6, 0.0, 3.7, 3.7, 3.6], "r²SCAN+rVV10": [-4.15, 0.0, 3.7, 3.7, 3.6], "optB88-vdW": [-3.28, 0.0, 3.7, 3.7, 3.6], "RPBE": [-0.73, 0.0, 3.7, 3.5, 2.5]}, {"step": "Ru(C2H5)Cp(CO)2* → Ru(cyclo[CCHCHCHCH])(C2H5)(CO)2* + H*", "rev-vdW-DF2": [-1.54, 0.13, 13.0, 13.1, 13.1], "r²SCAN+rVV10": [-1.69, 0.07, 13.0, 13.1, 13.1], "optB88-vdW": [-1.5, 0.23, 12.3, 12.5, 12.6], "RPBE": [-1.41, 0.28, 11.7, 12.0, 12.2], "bonds_at_the_saddle": "C–H 1.54 Å", "log10_prefactor": 14.3}, {"step": "Ru(cyclo[CCHCHCHCH])(C2H5)(CO)2* → Ru(C2H5)(CO)2* + cyclo[CCHCHCHCH]*", "rev-vdW-DF2": [0.03, 0.88, 5.0, 6.6, 7.8], "r²SCAN+rVV10": [-0.05, 0.95, 4.2, 6.0, 7.2], "optB88-vdW": [0.13, 0.83, 5.5, 7.1, 8.2], "RPBE": [0.0, 0.63, 7.6, 8.8, 9.6], "bonds_at_the_saddle": "Ru–C 3.21 Å", "log10_prefactor": 14.3}, {"step": "Ru(C2H5)(CO)2* → Ru(C2H5)(CO)* + CO*", "rev-vdW-DF2": [-0.13, 0.09, 11.9, 12.0, 12.2], "r²SCAN+rVV10": [-0.07, 0.12, 11.6, 11.8, 11.9], "optB88-vdW": [-0.09, 0.07, 12.2, 12.3, 12.4], "RPBE": [-0.21, 0.01, 12.8, 12.8, 12.8], "bonds_at_the_saddle": "Ru–C 2.79 Å", "log10_prefactor": 12.9}, {"step": "cyclo[CCHCHCHCH]* → CHCHCHCCH*", "rev-vdW-DF2": [-0.46, 0.46, 8.4, 9.3, 9.8], "r²SCAN+rVV10": [-0.54, 0.48, 8.2, 9.1, 9.7], "optB88-vdW": [-0.4, 0.49, 8.1, 9.0, 9.6], "RPBE": [-0.42, 0.47, 8.4, 9.2, 9.8], "bonds_at_the_saddle": "C–C 1.89 Å", "log10_prefactor": 13.3}, {"step": "Ru(C2H5)(CO)* → Ru(C2H5)* + CO*", "rev-vdW-DF2": [-0.28, 0.07, 12.1, 12.3, 12.5], "r²SCAN+rVV10": [-0.21, 0.11, 11.7, 11.9, 12.1], "optB88-vdW": [-0.36, 0.0, 13.0, 13.1, 13.1], "RPBE": [-0.51, 0.0, 13.0, 13.1, 13.1], "bonds_at_the_saddle": "Ru–C 2.53 Å", "log10_prefactor": 12.9}, {"step": "CHCHCHCCH* → CHCCHCHC* + H*", "rev-vdW-DF2": [-0.4, 0.37, 10.4, 10.9, 11.3], "r²SCAN+rVV10": [-0.46, 0.38, 10.2, 10.8, 11.2], "optB88-vdW": [-0.36, 0.38, 10.2, 10.8, 11.2], "RPBE": [-0.41, 0.36, 10.4, 11.0, 11.4], "bonds_at_the_saddle": "C–H 1.61 Å", "log10_prefactor": 14.2}, {"step": "CHCCHCHC* → CCHCHC* + CH*", "rev-vdW-DF2": [-1.01, 0.57, 7.2, 8.2, 9.0], "r²SCAN+rVV10": [-1.15, 0.56, 7.3, 8.3, 9.0], "optB88-vdW": [-0.9, 0.65, 6.3, 7.5, 8.3], "RPBE": [-0.92, 0.62, 6.7, 7.8, 8.5], "bonds_at_the_saddle": "C–C 1.89 Å", "log10_prefactor": 13.2}, {"step": "CCHCHC* → 2 CHC*", "times": "3", "rev-vdW-DF2": [0.2, 1.47, -1.1, 1.5, 3.4], "r²SCAN+rVV10": [0.11, 1.52, -1.6, 1.1, 3.0], "optB88-vdW": [0.28, 1.5, -1.4, 1.2, 3.1], "RPBE": [0.21, 1.53, -1.7, 1.0, 2.9], "bonds_at_the_saddle": "C–C 2.02 Å", "log10_prefactor": 14.5}, {"step": "Ru(C2H5)* → Ru(C2H4)* + H*", "rev-vdW-DF2": [-0.32, 0.28, 10.3, 10.7, 10.9], "r²SCAN+rVV10": [-0.42, 0.25, 10.6, 10.9, 11.1], "optB88-vdW": [-0.24, 0.37, 9.3, 9.9, 10.2], "RPBE": [-0.1, 0.43, 8.7, 9.3, 9.8], "bonds_at_the_saddle": "C–H 1.56 Å", "log10_prefactor": 13.1}, {"step": "Ru(C2H4)* → Ru* + C2H4*", "note": "Its top is the highest of several saddles.", "rev-vdW-DF2": [-0.1, 0.36, 8.7, 9.3, 9.7], "r²SCAN+rVV10": [-0.11, 0.33, 9.1, 9.5, 9.9], "optB88-vdW": [-0.01, 0.44, 7.9, 8.6, 9.0], "RPBE": [0.25, 0.7, 5.1, 6.3, 7.1], "bonds_at_the_saddle": "Ru–C 2.23 Å", "log10_prefactor": 12.4}, {"step": "CHC* → C2* + H*", "times": "7/2", "rev-vdW-DF2": [0.4, 1.44, -0.4, 2.0, 3.7], "r²SCAN+rVV10": [0.31, 1.44, -0.4, 2.0, 3.7], "optB88-vdW": [0.47, 1.51, -1.2, 1.3, 3.1], "RPBE": [0.49, 1.49, -1.0, 1.5, 3.3], "bonds_at_the_saddle": "C–H 1.46 Å", "log10_prefactor": 14.6}, {"step": "CO* → CO(g)", "times": "2", "rev-vdW-DF2": [2.19, 2.19, -6.9, -2.9, -0.2], "r²SCAN+rVV10": [2.37, 2.37, -8.8, -4.5, -1.5], "optB88-vdW": [2.07, 2.07, -5.6, -1.8, 0.7], "RPBE": [1.63, 1.63, -0.9, 2.0, 4.0], "log10_prefactor": 16.3}, {"step": "CH* → C* + H*", "rev-vdW-DF2": [-0.12, 0.9, 5.1, 6.6, 7.6], "r²SCAN+rVV10": [-0.23, 0.88, 5.3, 6.8, 7.8], "optB88-vdW": [-0.03, 1.01, 4.0, 5.7, 6.8], "RPBE": [-0.03, 0.97, 4.4, 6.0, 7.1], "bonds_at_the_saddle": "C–H 1.47 Å", "log10_prefactor": 14.5}, {"step": "CHC* + H* → C2H2*", "times": "5/2", "rev-vdW-DF2": [0.27, 0.83, 4.2, 5.8, 6.9], "r²SCAN+rVV10": [0.35, 0.93, 3.2, 5.0, 6.2], "optB88-vdW": [0.2, 0.78, 4.8, 6.3, 7.3], "RPBE": [0.2, 0.81, 4.5, 6.0, 7.1], "bonds_at_the_saddle": "C–H 1.49 Å", "log10_prefactor": 13.1}, {"step": "C2H2* + H* → CH2CH*", "times": "5/2", "rev-vdW-DF2": [0.68, 0.76, 4.7, 6.3, 7.3], "r²SCAN+rVV10": [0.77, 0.88, 3.6, 5.3, 6.4], "optB88-vdW": [0.56, 0.67, 5.8, 7.1, 8.0], "RPBE": [0.54, 0.74, 5.1, 6.5, 7.5], "bonds_at_the_saddle": "C–H 1.52 Å", "log10_prefactor": 13.0}, {"step": "CH2CH* + H* → C2H4*", "times": "5/2", "rev-vdW-DF2": [0.28, 0.62, 6.2, 7.4, 8.2], "r²SCAN+rVV10": [0.34, 0.69, 5.6, 6.8, 7.7], "optB88-vdW": [0.21, 0.62, 6.3, 7.4, 8.2], "RPBE": [0.24, 0.66, 5.9, 7.1, 8.0], "bonds_at_the_saddle": "C–H 1.53 Å", "log10_prefactor": 12.9}, {"step": "C2H4* → C2H4(g)", "times": "7/2", "rev-vdW-DF2": [1.64, 1.64, -0.6, 2.4, 4.5], "r²SCAN+rVV10": [1.9, 1.9, -3.4, 0.1, 2.6], "optB88-vdW": [1.51, 1.51, 0.8, 3.6, 5.5], "RPBE": [0.77, 0.77, 8.6, 10.1, 11.0], "log10_prefactor": 16.9}, {"step": "2 C* → C2*", "times": "1/2", "rev-vdW-DF2": [1.58, 2.15, -9.7, -5.7, -2.9], "r²SCAN+rVV10": [1.73, 2.28, -11.1, -6.9, -3.9], "optB88-vdW": [1.46, 2.12, -9.3, -5.4, -2.7], "RPBE": [1.48, 2.11, -9.3, -5.4, -2.6], "bonds_at_the_saddle": "C–C 1.90 Å", "log10_prefactor": 13.2}, {"step": "Ru* → Ru(s)", "reaction_energy_eV": {"rev-vdW-DF2": -0.82, "r²SCAN+rVV10": -0.86, "optB88-vdW": -0.75, "RPBE": -0.7}}]}, {"dose": "CH3OH", "sum": "2 CH3OH(g) + 4 C2* → 2 CCHCHC* + 2 HCHO(g)", "steps": [{"step": "CH3OH(g) → CH3OH*", "times": "2", "rev-vdW-DF2": [-0.82, 0.0, 5.2, 5.1, 5.1], "r²SCAN+rVV10": [-0.97, 0.0, 5.2, 5.1, 5.1], "optB88-vdW": [-0.85, 0.0, 5.2, 5.1, 5.1], "RPBE": [-0.23, 0.0, 3.9, 3.7, 3.6]}, {"step": "CH3OH* → CH3O* + H*", "times": "2", "rev-vdW-DF2": [-0.95, 0.48, 9.3, 9.8, 10.3], "r²SCAN+rVV10": [-1.07, 0.53, 8.8, 9.4, 9.9], "optB88-vdW": [-0.89, 0.53, 8.7, 9.4, 9.9], "RPBE": [-0.69, 0.7, 7.0, 8.0, 8.7], "bonds_at_the_saddle": "O–H 1.27 Å", "log10_prefactor": 14.1}, {"step": "CH3O* → HCHO* + H*", "times": "2", "rev-vdW-DF2": [-0.35, 0.73, 6.2, 7.3, 8.1], "r²SCAN+rVV10": [-0.46, 0.73, 6.2, 7.3, 8.1], "optB88-vdW": [-0.21, 0.81, 5.4, 6.6, 7.5], "RPBE": [-0.1, 0.84, 5.1, 6.4, 7.3], "bonds_at_the_saddle": "C–H 1.43 Å", "log10_prefactor": 13.7}, {"step": "HCHO* → HCHO(g)", "times": "2", "rev-vdW-DF2": [1.95, 1.95, -3.0, 0.6, 3.1], "r²SCAN+rVV10": [2.24, 2.24, -6.1, -2.0, 0.9], "optB88-vdW": [1.85, 1.85, -1.9, 1.4, 3.8], "RPBE": [1.05, 1.05, 6.6, 8.5, 9.8], "log10_prefactor": 17.7}, {"step": "C2* + H* → CHC*", "times": "4", "rev-vdW-DF2": [-0.4, 1.03, 2.8, 4.6, 6.0], "r²SCAN+rVV10": [-0.31, 1.13, 1.7, 3.8, 5.3], "optB88-vdW": [-0.47, 1.04, 2.6, 4.5, 5.9], "RPBE": [-0.49, 1.01, 3.0, 4.9, 6.2], "bonds_at_the_saddle": "C–H 1.46 Å", "log10_prefactor": 13.7}, {"step": "2 CHC* → CCHCHC*", "times": "2", "rev-vdW-DF2": [-0.2, 1.27, -0.8, 1.6, 3.3], "r²SCAN+rVV10": [-0.11, 1.41, -2.3, 0.4, 2.2], "optB88-vdW": [-0.28, 1.22, -0.3, 2.0, 3.6], "RPBE": [-0.21, 1.32, -1.3, 1.1, 2.9], "bonds_at_the_saddle": "C–C 2.02 Å", "log10_prefactor": 12.8}]}]}, "competing_reactions": {"fastest_steps_of_each_reactant_and_ligand": {"Ru(C2H5)Cp(CO)2*": [{"step": "Ru(C2H5)Cp(CO)2* → Ru(cyclo[CCHCHCHCH])(C2H5)(CO)2* + H*", "values": "as above"}, {"step": "Ru(C2H5)Cp(CO)2* → Ru(C2H5)(CO)2* + (Cp)*", "note": "Its top is the highest of several saddles.", "rev-vdW-DF2": [-1.52, 0.24, 10.7, 11.1, 11.4], "r²SCAN+rVV10": [-1.71, 0.27, 10.5, 11.0, 11.3], "optB88-vdW": [-1.42, 0.24, 10.8, 11.2, 11.5], "RPBE": [-1.45, 0.28, 10.4, 10.9, 11.2], "bonds_at_the_saddle": "Ru–C 2.17 Å", "log10_prefactor": 13.3}, {"step": "Ru(C2H5)Cp(CO)2* → Ru(C2H5)Cp(CO)* + CO*", "rev-vdW-DF2": [0.4, 8.3, 9.1, 9.7], "r²SCAN+rVV10": [-1.3, 0.44, 7.9, 8.8, 9.5], "optB88-vdW": [0.25, 10.0, 10.5, 10.9], "RPBE": [-1.4, 0.18, 10.7, 11.1, 11.4], "bonds_at_the_saddle": "Ru–C 2.17 Å", "log10_prefactor": 12.7}, {"step": "Ru(C2H5)Cp(CO)2* → Ru(C2H5)Cp(CO)2(g)", "rev-vdW-DF2": [3.6, 3.6, -18.7, -11.9, -7.2], "r²SCAN+rVV10": [4.15, 4.15, -24.6, -16.8, -11.3], "optB88-vdW": [3.28, 3.28, -15.4, -9.2, -4.9], "RPBE": [0.73, 0.73, 11.8, 13.1, 13.1], "log10_prefactor": 19.7}], "CH3OH*": [{"step": "CH3OH* → CH3O* + H*", "values": "as above"}, {"step": "CH3OH* → CH3OH(g)", "rev-vdW-DF2": [0.82, 0.82, 7.9, 9.2, 10.2], "r²SCAN+rVV10": [0.97, 0.97, 6.3, 7.9, 9.0], "optB88-vdW": [0.85, 0.85, 7.6, 9.0, 9.9], "RPBE": [0.23, 0.23, 13.0, 13.1, 13.1], "log10_prefactor": 16.5}, {"step": "CH3OH* → CH2OH* + H*", "rev-vdW-DF2": [-0.46, 0.52, 7.8, 8.5, 9.0], "r²SCAN+rVV10": [-0.6, 0.51, 7.9, 8.6, 9.0], "optB88-vdW": [-0.29, 0.62, 6.7, 7.6, 8.2], "RPBE": [-0.1, 0.74, 5.5, 6.6, 7.4], "bonds_at_the_saddle": "C–H 1.47 Å", "log10_prefactor": 13.1}], "C2H5*": [{"step": "C2H5* → C2H4* + H*", "rev-vdW-DF2": [-0.48, 0.23, 11.5, 11.7, 11.9], "r²SCAN+rVV10": [-0.56, 0.21, 11.7, 11.8, 12.0], "optB88-vdW": [-0.41, 0.31, 10.6, 11.0, 11.3], "RPBE": [-0.31, 0.36, 10.1, 10.6, 10.9], "bonds_at_the_saddle": "C–H 1.52 Å", "log10_prefactor": 13.7}, {"step": "C2H5* → CH3CH* + H*", "rev-vdW-DF2": [-0.51, 0.26, 11.4, 11.7, 11.9], "r²SCAN+rVV10": [-0.56, 0.27, 11.3, 11.6, 11.9], "optB88-vdW": [-0.43, 0.32, 10.8, 11.2, 11.5], "RPBE": [-0.5, 0.28, 11.2, 11.5, 11.8], "bonds_at_the_saddle": "C–H 1.56 Å", "log10_prefactor": 14.0}, {"step": "C2H5* → CH2* + CH3*", "rev-vdW-DF2": [-0.52, 0.92, 4.0, 5.6, 6.8], "r²SCAN+rVV10": [-0.63, 0.98, 3.3, 5.1, 6.3], "optB88-vdW": [-0.39, 0.94, 3.8, 5.5, 6.6], "RPBE": [-0.31, 0.97, 3.4, 5.1, 6.4], "bonds_at_the_saddle": "C–C 2.05 Å", "log10_prefactor": 13.7}], "(Cp)*": [{"step": "(Cp)* → cyclo[CCHCHCHCH]* + H*", "rev-vdW-DF2": [0.01, 0.65, 7.5, 8.5, 9.2], "r²SCAN+rVV10": [-0.04, 0.68, 7.2, 8.2, 9.0], "optB88-vdW": [0.06, 0.69, 7.1, 8.1, 8.9], "RPBE": [0.04, 0.68, 7.2, 8.2, 9.0], "bonds_at_the_saddle": "C–H 1.65 Å", "log10_prefactor": 14.2}, {"step": "(Cp)* → CHCHCHCHCH*", "rev-vdW-DF2": [-0.06, 0.56, 7.4, 8.4, 9.1], "r²SCAN+rVV10": [-0.18, 0.58, 7.2, 8.2, 8.9], "optB88-vdW": [0.01, 0.6, 7.0, 8.1, 8.8], "RPBE": [-0.07, 0.58, 7.2, 8.2, 9.0], "bonds_at_the_saddle": "C–C 1.94 Å", "log10_prefactor": 13.3}], "CO*": [{"step": "CO* → C* + O*", "rev-vdW-DF2": [-0.78, 1.51, -3.3, -0.5, 1.4], "r²SCAN+rVV10": [-0.95, 1.5, -3.2, -0.5, 1.4], "optB88-vdW": [-0.69, 1.59, -4.1, -1.3, 0.8], "RPBE": [-0.52, 1.73, -5.6, -2.5, -0.3], "bonds_at_the_saddle": "C–O 1.76 Å", "log10_prefactor": 12.7}, {"step": "CO* → CO(g)", "values": "as above"}]}, "the_precursor_alone": {"about": "One dose and purge of the precursor on the clean face at 400 °C, in rev-vdW-DF2's simulation.", "gases_given_off_less_taken_up_per_nm2": {"H2(g)": 7.1, "CO(g)": 6.3, "Ru(C2H5)Cp(CO)2(g)": -3.1, "C2H4(g)": 2.1}, "left_on_each_nm2": {"CCHCHC*": 4.4, "C2*": 0.079}, "one_of_its_routes": "Ru(C2H5)Cp(CO)2(g) → Ru(s) + 5/4 CCHCHC* + C2H4(g) + 2 CO(g) + 7/4 H2(g)", "steps": [{"step": "Ru(C2H5)Cp(CO)2(g) → Ru(C2H5)Cp(CO)2*", "values": "as above"}, {"step": "Ru(C2H5)Cp(CO)2* → Ru(cyclo[CCHCHCHCH])(C2H5)(CO)2* + H*", "values": "as above"}, {"step": "Ru(cyclo[CCHCHCHCH])(C2H5)(CO)2* → Ru(C2H5)(CO)2* + cyclo[CCHCHCHCH]*", "values": "as above"}, {"step": "Ru(C2H5)(CO)2* → Ru(C2H5)(CO)* + CO*", "values": "as above"}, {"step": "cyclo[CCHCHCHCH]* → CHCHCHCCH*", "values": "as above"}, {"step": "Ru(C2H5)(CO)* → Ru(C2H5)* + CO*", "values": "as above"}, {"step": "CHCHCHCCH* → CHCCHCHC* + H*", "values": "as above"}, {"step": "CHCCHCHC* → CCHCHC* + CH*", "values": "as above"}, {"step": "Ru(C2H5)* → Ru(C2H4)* + H*", "values": "as above"}, {"step": "Ru(C2H4)* → Ru* + C2H4*", "values": "as above"}, {"step": "C2H4* → C2H4(g)", "values": "as above"}, {"step": "CO* → CO(g)", "times": "2", "values": "as above"}, {"step": "CH* → C* + H*", "times": "1/2", "values": "as above"}, {"step": "CH* + C* → CHC*", "times": "1/2", "rev-vdW-DF2": [1.05, 1.58, -3.8, -0.8, 1.3], "r²SCAN+rVV10": [1.2, 1.72, -5.2, -2.0, 0.2], "optB88-vdW": [0.97, 1.55, -3.5, -0.6, 1.4], "RPBE": [0.96, 1.52, -3.1, -0.3, 1.7], "bonds_at_the_saddle": "C–C 1.92 Å", "log10_prefactor": 13.1}, {"step": "2 CHC* → CCHCHC*", "times": "1/4", "values": "as above"}, {"step": "2 H* → H2*, with no saddle by assumption", "times": "7/4", "note": "Many starts of H2* fell apart as they relaxed on the learned potential PET-MAD, so the simulation lets it split and rejoin with no saddle, beside any path that has one. DFT didn't test that.", "reaction_energy_eV": {"rev-vdW-DF2": 0.81, "r²SCAN+rVV10": 0.92, "optB88-vdW": 0.74, "RPBE": 0.74}}, {"step": "H2* → H2(g)", "times": "7/4", "rev-vdW-DF2": [0.53, 0.53, 9.0, 9.9, 10.5], "r²SCAN+rVV10": [0.68, 0.68, 7.4, 8.6, 9.4], "optB88-vdW": [0.47, 0.47, 9.6, 10.4, 10.9], "RPBE": [0.32, 0.32, 11.3, 11.8, 12.1], "log10_prefactor": 14.6}, {"step": "Ru* → Ru(s)", "values": "as above"}]}, "by_thermodynamics": {"about": "Each reactant's most favourable overall reaction by itself or with the film, whatever its rate, among the calculated solids and this network's gases, by rev-vdW-DF2's free energy at 300 °C.", "Ru(C2H5)Cp(CO)2": {"reaction": "Ru(C2H5)Cp(CO)2(g) → Ru(s) + 11/2 C(s) + CO2(g) + 5/2 CH4(g)", "electronic energy, and free energy at 200, 300 and 400 °C with each gas at 1 bar, in eV": {"rev-vdW-DF2": [-3.8, -5.16, -5.42, -5.66], "r²SCAN+rVV10": [-3.84, -5.2, -5.46, -5.7], "optB88-vdW": [-3.78, -5.14, -5.4, -5.64], "RPBE": [-3.04, -4.4, -4.66, -4.9]}, "agreement": "The functionals agree on the sign at 300 °C, where they differ by up to 0.80 eV, or 15% of its mean size."}, "CH3OH": {"reaction": "CH3OH(g) → 1/4 CO2(g) + 3/4 CH4(g) + 1/2 H2O(g)", "electronic energy, and free energy at 200, 300 and 400 °C with each gas at 1 bar, in eV": {"rev-vdW-DF2": [-0.68, -0.99, -1.04, -1.09], "r²SCAN+rVV10": [-0.7, -1.01, -1.06, -1.11], "optB88-vdW": [-0.68, -0.99, -1.04, -1.1], "RPBE": [-0.78, -1.09, -1.15, -1.2]}, "agreement": "The functionals agree on the sign at 300 °C, where they differ by up to 0.11 eV, or 10% of its mean size."}}, "decomposition_in_the_gas": {"method": "Single points in Gaussian bases in our DFT code, on PBE0-D3(BJ) structures, for the single steps that a search with the learned potential OrbMol-v2 found likeliest. Saddles have transition-state theory's rates, and bonds that break without one a ceiling, from rejoining at every collision. The rates are for 10 Pa of the vapour in 100 Pa of N2, and are forward ones alone, so less is lost where the products rejoin. Surfaces, chains and routes of several steps aren't counted, and can be far faster. Against 5 measured rates of silanes' and aluminium alkyls' eliminations at high pressure, the rates were off by a mean factor of 18.1 in ωB97M-V, 19.8 in PBE0-D3(BJ) and 86.0 in r²SCAN-D4. As free-energy barriers, in ωB97M-V, 8 differences between them of over 0.2 eV (0.68 on average) were 29% off, and 100% had the right sign. So ωB97M-V missed our pass mark (tenfold, with differences under 50% off and 85% right in sign). No transition metal's rate was checked, nor the slowing at low pressure. These rates aren't in the simulation.", "Ru(C2H5)Cp(CO)2": {"fastest_at_400_°C": "Ru(C2H5)Cp(CO)2 → Ru(C2H5)Cp(CO) + CO", "doubts": ["Some of these results are doubtful; see the notes after them."], "log10 of a ceiling on the calculated channels' forward rate per second at 200, 300 and 400 °C": {"ωB97M-V": [3.2, 5.5, 6.3], "PBE0-D3(BJ)": [0.2, 3.3, 5.4], "r²SCAN-D4": [-1.3, 2.2, 4.7], "ωB97M(2)": [2.0, 4.7, 6.1], "CCSD(T)": [2.4, 5.0, 6.2]}, "notes_on_the_results": {"doubts": ["In Ru(C2H5)Cp(CO) a C–H bond fills the empty site, and has to be displaced for the products to rejoin, so the ceiling may be far too high."]}}, "CH3OH": {"fastest_at_400_°C": "CH3OH → CH3 + OH", "log10 of a ceiling on the calculated channels' forward rate per second at 200, 300 and 400 °C": {"ωB97M-V": [-27.2, -20.1, -15.0], "PBE0-D3(BJ)": [-26.3, -19.3, -14.4], "r²SCAN-D4": [-24.5, -17.9, -13.2], "ωB97M(2)": [-27.5, -20.3, -15.2], "CCSD(T)": [-26.8, -19.7, -14.8]}}}}, "simulated_growth": {"about": "Simulated every 25 °C. Growth is the metal's atoms a nm² in the last cycle, and counts from 0.15. It's unlimited, as in chemical vapour deposition, if it's over 30 or if a dose of the precursor by itself still deposits over a quarter as much after 200 to 1,900 s of it, on the shared steps, which lack any traps or routes that this cycle's add. That deposit may then still be changing, by tenfold or more. What one reactant deposits otherwise is named at about that share, and etching is a net loss of the metal. Such rates assume an endless supply of gas. Self-limited growth needn't be saturated, since the cycle may clear the residues that stop a reactant by itself. A window is where growth is self-limited, the metal's share of the deposit is within 9 at.% of the film's, the precursor doesn't go on depositing with its residues, and no foreign solid is named. One is named only if it's favoured at the end of every dose (in unlimited growth, of the precursor's), among the elements and the incomplete set of compounds, nearly all binary, that were calculated. The face also has to hold over one atom a nm² of each of its foreign elements, even if only in whole ligands, so a solid may be favoured within a window too. Of several, the one that gains most for each of its atoms is named, though another may be more stable. All four functionals put every checked deposition from a halide, a carbonyl or RuO4 too far uphill, by about half of its enthalpy's mean size, so a lack of growth, or etching, may be false even where they agree.", "doubt": "The precursor's carbon has no sink in the model's main runs, so any that stays shuts the face, and limits the growth by assumption. A lack of deposition by the precursor alone, or a window's upper end, is therefore no sign that it's stable. In the other limit, if its carbon can also become graphite with no barrier, which may be too easy, the precursor alone first goes on depositing at 325 °C in rev-vdW-DF2. Only bare C atoms and chains become graphite, so any other fragments can jam the face, and delay that by over 100 K.", "rev-vdW-DF2": {"outcomes": {"50 to 650 °C": "no growth of Ru, with solid C favoured"}, "°C": [100, 150, 200, 250, 300, 350, 400], "Ru in a cycle": [0, 0, 0, 0, 0, 0, 0], "Ru from the precursor alone, with no sink for its carbon": [0, 0, 0, 0, 0, 0, 0], "Ru from the precursor alone, if its residues can form solids, and its carbon graphite, with no barrier": [0, 0, 0, 0, 0.026, 4.5, 6.3], "C left in broken ligands by its first dose": [12, 17, 17, 18, 18, 18, 18], "at_400_°C_where_the_cycles_give_no_growth": {"left_on_each_nm2": {"CCHCHC*": 4.4, "C2*": 0.076}, "most_limiting_step": "None was confirmed. Making Ru(cyclo[CCHCHCHCH])(C2H5)(CO)2* → Ru(C2H5)(CO)2* + cyclo[CCHCHCHCH]* ten times faster both ways raises the growth a few cycles later from 1e-06 to 1.8e-06, the most of 42 tried that pile up no residue, but that gain fades. Over the last 20 of 200 more cycles the mean growth is 1.7e-06 with that haste, and 1.2e-06 without. No other step was followed so long."}}, "r²SCAN+rVV10": {"outcomes": {"50 to 650 °C": "no growth of Ru, with solid C favoured"}, "°C": [100, 150, 200, 250, 300, 350, 400], "Ru in a cycle": [0, 0, 0, 0, 0, 0, 0], "Ru from the precursor alone, with no sink for its carbon": [0, 0, 0, 0, 0, 0, 0], "Ru from the precursor alone, if its residues can form solids, and its carbon graphite, with no barrier": [0, 0, 0, 0, 0, 0.3, 4.6], "C left in broken ligands by its first dose": [10, 16, 17, 17, 18, 18, 18], "at_400_°C_where_the_cycles_give_no_growth": {"left_on_each_nm2": {"CCHCHC*": 4.4}, "most_limiting_step": "The face is still slowly filling with C, of which the doses remove less than they bring."}}, "optB88-vdW": {"outcomes": {"50 to 650 °C": "no growth of Ru, with solid C favoured"}, "°C": [100, 150, 200, 250, 300, 350, 400], "Ru in a cycle": [0, 0, 0, 0, 0, 0, 0], "Ru from the precursor alone, with no sink for its carbon": [0, 0, 0, 0, 0, 0, 0], "Ru from the precursor alone, if its residues can form solids, and its carbon graphite, with no barrier": [0, 0, 0, 0, 0.01, 4.5, 5.7], "C left in broken ligands by its first dose": [12, 17, 17, 18, 18, 18, 18], "at_400_°C_where_the_cycles_give_no_growth": {"left_on_each_nm2": {"CCHCHC*": 4.4, "C2*": 0.064}}}, "RPBE": {"outcomes": {"50 to 650 °C": "no growth of Ru, with solid C favoured"}, "°C": [100, 150, 200, 250, 300, 350, 400], "Ru in a cycle": [0, 0, 0, 0, 0, 0, 0], "Ru from the precursor alone, with no sink for its carbon": [0, 0, 0, 0, 0, 0, 0], "Ru from the precursor alone, if its residues can form solids, and its carbon graphite, with no barrier": [0.018, 0.014, 0.012, 0.012, 0.013, 0.011, 0.011], "C left in broken ligands by its first dose": [6.4, 6.3, 7.6, 7.2, 4.8, 3.4, 3.2], "at_400_°C_where_the_cycles_give_no_growth": {"left_on_each_nm2": {"C*": 4.8}, "most_limiting_step": "The face is still slowly filling with C, of which the doses remove less than they bring."}}, "rev-vdW-DF2, if every adsorbate crowds every other": {"50 to 650 °C": "no growth of Ru, with solid C favoured"}}, "one_simulated_cycle": {"about": "Cycle 100 of rev-vdW-DF2's simulation at 400 °C, on each nm². Only the largest amounts are given.", "doses": [{"dose": "Ru(C2H5)Cp(CO)2", "gases_given_off_less_taken_up": {"H2(g)": 0.0094}, "left_after_its_purge": {"CCHCHC*": 4.4, "C2*": 0.095}}, {"dose": "CH3OH", "gases_given_off_less_taken_up": {"H2(g)": 0.071, "CH3OH(g)": -0.067, "HCHO(g)": 0.053, "CO(g)": 0.014}, "left_after_its_purge": {"CCHCHC*": 4.4, "C2*": 0.076}}]}, "simulated_window_up_to_400_°C": {"rev-vdW-DF2": "none", "r²SCAN+rVV10": "none", "optB88-vdW": "none", "RPBE": "none", "agreement": "No functional has one.", "rev-vdW-DF2, if every adsorbate crowds every other": "none"}}